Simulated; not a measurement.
{"formula": "Sr3Au4Ge4", "space_group": "Immm", "property": "Mössbauer parameters", "of": {"nucleus": "197Au"}, "method": {"name": "r²SCAN", "program": "dft", "known_error": "Those of linear gold(I) were 11 to 38% too small, and those of square-planar gold(III) up to 1.9 mm/s off, most of all where the measured one is near zero."}, "notes": ["Spin–orbit coupling is left out, which can move the gradients at and beside Au. In our tests it moved some heavy elements' by next to nothing, and Bi's in Bi₂Se₃ by over half.", "The line was fitted to shifts from −1.47 to +2.45 mm/s, so one outside that range may be further off."], "caution": "Some of these results are doubtful; see the notes after them.", "values": {"sites": {"Au1": {"isomer_shift_mm_per_s": null, "quadrupole_splitting_mm_per_s": 0.08}, "Au2": {"isomer_shift_mm_per_s": null, "quadrupole_splitting_mm_per_s": 3.84, "Vzz_1e21_V_per_m2": 36.0, "asymmetry": 0.21, "Vzz_axis": "along b"}}}, "structure": {"cell": {"a": 4.495, "b": 4.523, "c": 25.472}, "sites": [["Sr", "2a", 0, 0, 0], ["Sr", "4j", 0.5, 0, 0.1492], ["Au", "4i", 0, 0, 0.2494], ["Au", "4j", 0.5, 0, 0.4041], ["Ge", "4i", 0, 0, 0.4514], ["Ge", "4j", 0.5, 0, 0.304]], "relaxed_in": "r²SCAN", "starting_structure": "a calculated one from the Open Quantum Materials Database"}, "ground_state": {"method": "r²SCAN", "program": "dft", "energy_above_hull_meV_per_atom": 0, "magnetic_order": "none"}, "notes_on_the_results": {"notes": ["The parameters are for atoms at rest. Velocities are for the γ ray of 77.3 keV. The splitting has the sign of eQVzz, for the ground level's tabulated quadrupole moment Q of +547 mb (Stone, IAEA, INDC(NDS)-0833, 2021). A site's number counts its element's sites in the structure's order.", "At Au1 the isomer shift comes out as +2.44 mm/s.", "At Au1, a coarser mesh of k-points changes the quadrupole splitting by 0.08 mm/s.", "So its gradient, in 10²¹ V/m², isn't given as a value: Vzz = +0.67 along a and η = 0.72.", "At Au2 the isomer shift comes out as +4.37 mm/s.", "By Löwdin's projections in the DFT code, Au1's d orbitals hold 9.61 electrons, and dxy + dx²−y² − (dxz + dyz)/2 − dz² is −0.01, with z along the axis of Vzz; Au2's d orbitals hold 9.60 electrons, and dxy + dx²−y² − (dxz + dyz)/2 − dz² is −0.07, with z along the axis of Vzz. These counts move charge from anions to cations, so they compare only between sites with like neighbours, and to about 0.03 electron. A positive imbalance makes Vzz more positive, but uneven p orbitals, which aren't counted, often outweigh it.", "The isomer shift is against a source in Pt, from the density at the nucleus by a straight line that is fitted to the measured shifts of 12 sites. It misses those by nearly a fifth of their range, so the shift isn't given as a value."]}, "run_times": {"this_property": ["r²SCAN single point with electric field gradients (11 atoms, 768 k-points): 1.7 min on 4 vCPUs (Intel Xeon).", "r²SCAN single point with electric field gradients on a coarser k-mesh as a check (11 atoms, 432 k-points): 79 s on 4 vCPUs (Intel Xeon).", "r²SCAN single point (11 atoms, 432 k-points): 19 s on 16 vCPUs (AMD EPYC).", "Together these used 17 vCPU-minutes."]}}